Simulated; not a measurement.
{"property": "core-level binding energies and their shifts (XPS)", "surface": "bare Ta(110)", "species": "MoCl5 (molybdenum pentachloride), adsorbed whole. Its Mo is bonded to 4 Ta of the surface; 4 of its Cl are each bonded to 3 Ta of the surface.", "structure_from": "r²SCAN+rVV10 in our DFT code relaxed it, after a search with a learned potential. It's the lowest structure found in which the adsorbate stays whole, but the search also met a lower product of a reaction. In that functional it lies at -8.87 eV from the clean slab and the free adsorbate.", "series": ["Core levels after adsorption of compounds of Mo on bare Ta(110), changing the ligands", "Core levels after adsorption of the compounds MCl5 on bare Ta(110), changing the central atom M", "Core levels after adsorption of MoCl5 on the close-packed faces of bare metals, changing the metal"], "slab": "The slab was cut from the bulk crystal, with 4 atomic layers. The lowest 2 are held at the bulk's places. Here its cell has 64 Ta, Mo and 5 Cl in all, on 1.23 nm², which makes 0.81 of the added species per nm².", "definition": "A binding energy is the energy that takes one electron out of that atom's core shell, with the other electrons relaxed and the nuclei held, as in the main line of an X-ray photoelectron spectrum (XPS). It counts from the Fermi level. For a shift from a gas, the clean face's work function is added. A shift is this line less the other, so that a positive one is a higher binding energy. Its initial-state part is the change in the depth of the shell's Kohn–Sham level without a hole, and its final-state part is the rest, which is negative where the hole is better screened. Satellites, multiplets and vibrations are left out.", "method": "Plane-wave PAW DFT in VASP 6.6.1, in r²SCAN, RPBE and PBEsol, all on that one structure, with a cutoff of 450 eV, real-space projectors, Gaussian smearing of 0.15 eV, a shifted 3×3 mesh, and the Coulomb kernel cut off across the vacuum. The PAW files are Ta_pv, Mo_sv and Cl_GW. Each energy is the difference of two self-consistent total energies, with and without the hole (ΔSCF). The hole is spherical and has no spin, and the rest of the core is frozen. The runs have no spin. The electron goes to the Fermi level. Our own classical correction, for a charge and its mirror image with the calculated dipole, takes out the repulsion of the hole's periodic images. Charges are Bader's, from critic2, and count the hole's own. They're only a rough guide to a shift, since a hole makes its atom's basin swell, and the border between two atoms of one element moves easily. So a species' gain of Bader electrons overstates what the hole draws from the slab, most of all where its atom is bonded to the surface. A bond here is a distance within about 0.4 Å of the sum of two covalent radii.", "scale": "The calculation gives only differences, so each functional is made to match one measured line of each element, which no shift depends on: Mo 3d5/2 at 227.9 eV from the Fermi level in molybdenum (as given by the X-Ray Data Booklet); Cl 2p3/2 at 207.39 eV in HCl gas (as given by Beach, 1985); Ta 4f7/2 at 21.6 eV from the Fermi level in tantalum (as given by the X-Ray Data Booklet).", "known_errors": "Our lab check was on faces of metals, clean and with atoms or small molecules. r²SCAN missed 19 measured shifts of the substrate's own top atoms by 0.07 eV on average, or 20% of their mean size (RPBE by 0.06 eV and PBEsol by 0.06 eV), and by 0.1 at most, and had the right sign in 15 of the 15 of 0.2 eV or more. It missed 34 binding energies by 0.20 eV on average, or 0.05% (RPBE by 0.26 eV and PBEsol by 0.27 eV), and by 0.7 at most. In a change of those from one species or surface to another it missed by 0.29 eV, or 23% of the changes' mean size. That met our own marks. It had no case like this one, with such a species on this sort of substrate, so these values' errors may be larger. A transition metal's own line in a compound is less sure: r²SCAN missed 6 measured shifts of Ti, Cr, Fe and Co between gases by 0.45 eV on average, or 18% (HSE06 by 0.30 eV). The scale of Mo is set in a metallic crystal, and carries over to other materials less well. On such scales r²SCAN's binding energies of gases were off from measurements by -0.1 to +0.1 eV for Sn, -1.2 to -0.3 eV for Ti, -1.1 to -0.3 eV for Cr, +0.3 to +0.4 eV for Fe and +0.2 to +0.9 eV for Co (at most 0.3%), and no other element was tested. A distance between such a line and another element's has that error too, and shifts between like compounds should be surer. On the molecules by which we chose the PAW files, r²SCAN's shifts differed on average from those of all-electron PySCF, whose whole core relaxes, by 0.17 eV for Mo (3%; 4 molecules; 0.04 eV in the final-state part alone), 0.09 eV for Cl (3%; 7 molecules; 0.03 eV in the final-state part alone) and 0.19 eV for Ta (6%; 3 molecules; 0.07 eV in the final-state part alone). In tests on Al, Cu or Ru, a line moved by 0.02 eV on average and 0.07 at most with the holes twice as far apart, at the same coverage (6 holes, in PBEsol); by 0.01 eV on average and 0.02 at most with a finer k-mesh (6 holes, in PBEsol); by 0.04 eV on average and 0.14 at most with a cutoff of 600 eV and exact projectors (6 holes, in r²SCAN). At the top of a tall species the holes' distance moved one by 0.11 eV. No thicker slab of a metal was tested. No shift of a surface species from a free molecule was checked against measurements, and such a one also has the error of the face's vacuum level. The lines are for this coverage, and include the field of the species in the other cells. In three PBEsol tests outside metals, a quarter of the coverage moved a line by 0.14 to 0.37 eV, or 14 to 27% of the species' change to the vacuum level. A line also depends on its structure: bonds 0.02 Å shorter moved one molecule's Hf 4f by 0.22 eV.", "substrate": {"about": "Its own lines are of a hole in a supercell of 64 atoms of the bulk crystal, at the slab's calculated lattice. The scales' crystals have lattices of their own, so even a pure metal's line can differ a little from the one that sets its scale.", "binding_energy_eV": {"Ta 4f7/2": {"r²SCAN": 21.57, "RPBE": 21.57, "PBEsol": 21.57}}, "clean_face's_work_function_eV": {"r²SCAN": 4.89, "RPBE": 4.66, "PBEsol": 4.88}, "work_function_with_the_species_in_r²SCAN_eV": 5.18}, "lines": [{"line": "Mo 3d5/2", "atom": "Mo1", "which_is": "Mo in MoCl5, bonded to 5 Cl, and to 4 Ta of the surface", "atoms_like_it_with_itself": 1, "bond_lengths_ang": {"Cl": [2.37, 2.57, 2.57, 2.57, 2.57], "surface Ta": [2.62, 2.62, 2.97, 2.97]}, "height_over_the_clean_face's_outermost_heavy_atom_ang": 2.0, "binding_energy_eV": {"r²SCAN": 227.67, "RPBE": 227.65, "PBEsol": 227.67}, "shifts": [{"from": "free Mo(CO)6's Mo bonded to 6 C", "eV": {"r²SCAN": -2.28, "RPBE": -2.4, "PBEsol": -2.24}, "initial-state_part_in_r²SCAN_eV": 0.75, "final-state_part_in_r²SCAN_eV": -3.03}], "in_r²SCAN": {"bader_charge_without_and_with_the_hole_e": [0.68, 0.34], "species'_gain_of_bader_electrons_with_the_hole": 1.21, "correction_for_the_hole's_images_already_included_eV": 0.0}}, {"line": "Cl 2p3/2", "atom": "Cl2", "which_is": "Cl in MoCl5, bonded to Mo, and to 3 Ta of the surface", "atoms_like_it_with_itself": 4, "bond_lengths_ang": {"Mo": [2.57], "surface Ta": [2.59, 2.6, 2.73]}, "height_over_the_clean_face's_outermost_heavy_atom_ang": 2.0, "binding_energy_eV": {"r²SCAN": 199.98, "RPBE": 200.0, "PBEsol": 200.03}, "shifts": [{"from": "free HCl's Cl bonded to H", "eV": {"r²SCAN": -2.52, "RPBE": -2.73, "PBEsol": -2.48}, "initial-state_part_in_r²SCAN_eV": 1.86, "final-state_part_in_r²SCAN_eV": -4.38}], "in_r²SCAN": {"bader_charge_without_and_with_the_hole_e": [-0.69, -0.17], "species'_gain_of_bader_electrons_with_the_hole": 0.62, "correction_for_the_hole's_images_already_included_eV": 0.0}}, {"line": "Cl 2p3/2", "atom": "Cl3", "which_is": "Cl in MoCl5, bonded to Mo", "atoms_like_it_with_itself": 1, "bond_lengths_ang": {"Mo": [2.37]}, "height_over_the_clean_face's_outermost_heavy_atom_ang": 4.3, "doubt": "The hole draws much of an electron from the slab, although it lies over 4 Å above the surface. That state may be weak in a spectrum, whose main line would then lie higher.", "binding_energy_eV": {"r²SCAN": 197.34, "RPBE": 197.45, "PBEsol": 197.49}, "shifts": [{"from": "free HCl's Cl bonded to H", "eV": {"r²SCAN": -5.16, "RPBE": -5.28, "PBEsol": -5.02}, "initial-state_part_in_r²SCAN_eV": -1.39, "final-state_part_in_r²SCAN_eV": -3.77}], "in_r²SCAN": {"bader_charge_without_and_with_the_hole_e": [-0.61, 0.0], "species'_gain_of_bader_electrons_with_the_hole": 0.82, "correction_for_the_hole's_images_already_included_eV": -0.1}}, {"line": "Ta 4f7/2", "atom": "Ta4", "which_is": "surface Ta bonded to 10 Ta, and to Mo and 2 Cl of the species", "atoms_like_it_with_itself": 2, "bond_lengths_ang": {"Ta": "2.75 to 3.54", "species Mo": [2.62], "species Cl": [2.73, 2.73]}, "height_over_the_clean_face's_outermost_heavy_atom_ang": 0.0, "binding_energy_eV": {"r²SCAN": 22.08, "RPBE": 22.05, "PBEsol": 22.05}, "shifts": [{"from": "the substrate's own line", "eV": {"r²SCAN": 0.52, "RPBE": 0.48, "PBEsol": 0.48}, "initial-state_part_in_r²SCAN_eV": 0.49, "final-state_part_in_r²SCAN_eV": 0.03}], "in_r²SCAN": {"bader_charge_without_and_with_the_hole_e": [0.3, -0.42], "correction_for_the_hole's_images_already_included_eV": 0.0}}, {"line": "Ta 4f7/2", "atom": "Ta5", "which_is": "surface Ta bonded to 10 Ta, and to 2 Cl and Mo of the species", "atoms_like_it_with_itself": 2, "bond_lengths_ang": {"Ta": "2.85 to 3.38", "species Cl": [2.59, 2.6], "species Mo": [2.97]}, "height_over_the_clean_face's_outermost_heavy_atom_ang": 0.1, "binding_energy_eV": {"r²SCAN": 22.33, "RPBE": 22.28, "PBEsol": 22.28}, "shifts": [{"from": "the substrate's own line", "eV": {"r²SCAN": 0.76, "RPBE": 0.71, "PBEsol": 0.71}, "initial-state_part_in_r²SCAN_eV": 0.85, "final-state_part_in_r²SCAN_eV": -0.09}], "in_r²SCAN": {"bader_charge_without_and_with_the_hole_e": [0.32, -0.38], "correction_for_the_hole's_images_already_included_eV": 0.0}}, {"line": "Ta 4f7/2", "atom": "Ta6", "which_is": "surface Ta bonded to 10 Ta, and to Cl of the species", "atoms_like_it_with_itself": 4, "bond_lengths_ang": {"Ta": "2.73 to 3.38", "species Cl": [2.59]}, "height_over_the_clean_face's_outermost_heavy_atom_ang": 0.0, "binding_energy_eV": {"r²SCAN": 22.03, "RPBE": 22.0, "PBEsol": 22.0}, "shifts": [{"from": "the substrate's own line", "eV": {"r²SCAN": 0.46, "RPBE": 0.43, "PBEsol": 0.44}, "initial-state_part_in_r²SCAN_eV": 0.56, "final-state_part_in_r²SCAN_eV": -0.1}], "in_r²SCAN": {"bader_charge_without_and_with_the_hole_e": [0.02, -0.66], "correction_for_the_hole's_images_already_included_eV": 0.0}}], "agreement_of_the_functionals": {"shifts_whose_sign_they_agree_on": 6, "shifts_whose_sign_they_disagree_on": 0, "their_mean_span": "0.13 eV, or 7% of the shifts' mean size"}, "clean_face's_top_atoms'_binding_energies_in_r²SCAN_eV": ["Ta bonded to 10 Ta, 0.0 Å deep: 21.91", "Ta bonded to 14 Ta, 2.2 Å deep: 21.58"], "structure": {"about": "In Å, with z along the outward normal. The atoms with lines are numbered, and the rest of the species and the slab's nearest atoms follow.", "cell_ang": [[11.41, 0.0, 0.0], [-3.803, 10.757, 0.0], [0.0, 0.0, 22.0]], "atoms": ["Mo1 0.00 0.00 0.00", "Cl2 -2.55 -0.32 0.03", "Cl3 0.00 0.00 2.37", "Ta4 1.02 1.44 -1.94", "Ta5 1.90 -1.34 -1.85", "Ta6 3.88 1.39 -1.92", "Cl 2.55 0.32 0.03", "Cl 0.55 -2.51 0.03", "Cl -0.55 2.51 0.03", "Ta -0.02 -4.12 -1.92", "Ta 0.02 4.12 -1.92", "Ta -3.88 -1.39 -1.92", "Ta -1.89 1.34 -1.85", "Ta -1.02 -1.45 -1.94", "Ta 6.61 1.37 -1.95", "Ta 1.91 2.70 -4.22", "Ta 4.77 2.70 -4.21", "Ta 2.87 0.01 -4.17", "Ta 0.95 -2.70 -4.17", "Ta 0.00 0.00 -4.19", "Ta 2.88 4.08 -2.00", "Ta 2.90 -4.07 -1.95", "Ta 4.81 -1.38 -1.95", "Ta 5.71 4.03 -1.95", "Ta 5.71 0.00 -4.19", "Ta -0.95 2.70 -4.17", "Ta 3.79 -2.68 -4.19", "Ta 0.91 -6.69 -1.95"]}, "run_times": ["the ground state of a slab in VASP, in PBEsol and then RPBE and then r²SCAN (70 atoms): 2,943 s on 16 vCPUs (AMD EPYC).", "a core hole of a slab in VASP, in PBEsol and then RPBE and then r²SCAN, 6 runs (70 atoms): 1,716 to 3,040 s each on 16 vCPUs (AMD EPYC, Intel Xeon)."]}